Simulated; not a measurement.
{"formula": "C14H14O2S2", "space_group": "P-1", "property": "refractive index and optical absorption", "method": {"name": "r²SCAN+rVV10 by independent particles, moved to HSE06's gap, without excitons, local fields, phonons or spin–orbit coupling", "program": "dft", "known_error": "In our tests on three crystals of molecules or rare-gas atoms the refractive index was 6 to 9% too high, partly because their relaxed cells are denser than the measured ones."}, "notes": ["Local fields, which are strong in a molecule or a molecular ion, would lower the index most along its bonds, and can halve the birefringence, though they hardly changed a carbonate's.", "The onsets rest on HSE06's gap, which is too narrow in such crystals, and leave out excitons, which lower a real edge and so take back much of that error, or reverse it. In our two tests, that gap lay 0.3 and 0.4 eV above the measured edge of absorption.", "Coordinates of k are in the reciprocal axes of the conventional cell.", "The remaining notes are on the crystal's structure and ground state.", "In a crystal of molecules, the gap in r²SCAN+rVV10 was typically 35 to 45% narrower than by G₀W₀ in our tests."], "structure": {"cell": {"a": 5.031, "b": 8.222, "c": 8.184, "alpha": 106.42, "beta": 99.8, "gamma": 101.07}, "sites": [["C", "2i", -0.0066, 0.2624, 0.3043], ["C", "2i", 0.0137, 0.9156, 0.2176], ["C", "2i", 0.0979, 0.6401, 0.7929], ["C", "2i", 0.26, 0.3659, 0.4178], ["C", "2i", 0.351, 0.6742, 0.9306], ["C", "2i", 0.3095, 0.5238, 0.3788], ["C", "2i", 0.4556, 0.3388, 0.5438], ["H", "2i", 0.0214, 0.9085, 0.0835], ["H", "2i", 0.0862, 0.2135, 0.78], ["H", "2i", 0.2234, 0.9578, 0.3017], ["H", "2i", 0.2957, 0.6572, 1.0494], ["H", "2i", 0.4737, 0.8082, -0.0388], ["H", "2i", 0.4261, 0.2186, 0.5764], ["H", "2i", 0.4784, 0.584, 0.8883], ["O", "2i", 0.0903, 0.5196, 0.251], ["S", "2i", 0.1969, 0.9395, 0.6986]], "relaxed_in": "r²SCAN+rVV10", "starting_structure": "a measured one from the Crystallography Open Database"}, "values": {"refractive_index_at_long_wavelengths": 1.85, "electronic_permittivity": 3.42, "refractive_index_at_589_nm": 1.92, "refractive_index_at_589_nm_by_polarisation": {"at 41° from c": 1.62, "at 22° from b": 1.96, "at 45° from a": 2.14}, "birefringence_at_long_wavelengths": 0.418, "birefringence_at_589_nm": 0.522, "abbe_number": 15, "onset_of_direct_absorption_at_1_per_μm_eV": 3.79, "onset_above_band_gap_eV": 0.06, "onset_of_direct_absorption_at_10_per_μm_eV": 3.82, "direct_absorption_at_589_nm_per_μm": 0, "efficiency_of_an_ideal_solar_cell_0.5_μm_thick_by_direct_absorption_percent": 0.3}, "ground_state": {"method": "r²SCAN+rVV10", "program": "dft", "energy_above_hull_meV_per_atom": 174, "magnetic_order": "none"}, "notes_on_the_results": {"notes": ["Every transition is moved up by 0.71 eV, which makes the least direct gap 3.79 eV, as in HSE06. The band gap in HSE06 is 3.74 eV, and without phonons nothing is absorbed between the two.", "The transition across r²SCAN+rVV10's least direct gap, at the zone-boundary point k = (0, 0.5, 0), is allowed: its Kane energy 2|p|²/m is 1.56 eV, as a mean over polarisations.", "Some polarisation reaches 1 per μm at 3.79 eV, and at 5.08 eV all of them do, a spread of 1.29 eV. The first polarisation lies at 48° from a and the last at 42° from c, 89° apart.", "Up to 11 eV, the mean ε₂, smoothed by 0.1 eV, has 5 peaks, of which the lowest in energy and the most prominent are 6.1 at 4.0 eV, 2.7 at 4.8 eV, 2.4 at 5.6 eV and 2.3 at 6.8 eV.", "The remaining notes are on the crystal's structure and ground state.", "Its volume ends 7% smaller than in the measured structure from which it began. The calculation leaves out thermal and zero-point expansion."]}, "run_times": {"this_property": ["HSE06 single point with band energies (32 atoms, 24 k-points, bands at 4 k-points): 15 s on 16 vCPUs (AMD EPYC).", "r²SCAN+rVV10 single point with independent-particle optics (32 atoms, 60 k-points, 30-point k-mesh for the optics, 124 bands, k·p interpolation between the k-points): 20 s on 16 vCPUs (AMD EPYC).", "r²SCAN+rVV10 single point with independent-particle optics (32 atoms, 60 k-points, 1 k-point for the optics, 45 empty bands): 15 s on 16 vCPUs (AMD EPYC).", "Together these used 13 vCPU-minutes."]}}